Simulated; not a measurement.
{"formula": "Li3WF7", "space_group": "R3m", "property": "Bader charges", "method": {"name": "r²SCAN+U (U = 3 eV on W), with Bader's analysis of the density", "program": "our DFT code", "known_error": "In our tests on over 100 crystals, our DFT code's and VASP's mean charges of an element differed by 0.01 e in the median, and by about 0.3 e at most, in perchlorates, where our DFT code's match a calculation with all the electrons."}, "notes": ["A Bader charge is not an oxidation state: in a salt it's usually smaller, and in an alloy it also counts how the atoms share the space.", "Our own script averages the atoms' charges, and gives any maximum of the density on a bond between two like atoms of a non-metal or metalloid to those atoms.", "The values leave out spin–orbit coupling.", "The remaining notes are on the crystal's structure and ground state.", "The gap in r²SCAN+U may be too narrow, but a U on Mo or W can also open a gap in a crystal that is really a metal.", "The magnetic orders were compared without spin–orbit coupling, which is strong on W, and can change which is lowest.", "r²SCAN+U can choose the wrong magnetic order, or give one to a crystal that really has none."], "caution": "The crystal's structure or ground state is in some doubt; see the notes after the results.", "values": {"mean_charges_e": {"Li": 0.93, "W": 2.75, "F": -0.79}, "mean_basin_volumes_Å3": {"Li": 3.3, "W": 11.3, "F": 15.0}}, "structure": {"cell": {"a": 7.524, "c": 7.976}, "sites": [["Li", "9b", 0.1399, 0.8601, 0], ["W", "3a", 0, 0, 0.6787], ["F", "3a", 0, 0, 0.9382], ["F", "9b", 0.1515, 0.8485, 0.7588], ["F", "9b", 0.2139, 0.7861, 0.1925]], "relaxed_in": "r²SCAN+U (U = 3 eV on W)", "starting_structure": "a calculated one from the Alexandria database"}, "ground_state": {"method": "r²SCAN+U", "program": "our DFT code", "energy_above_hull_meV_per_atom": 55, "magnetic_order": "ferromagnetic", "kind_of_order_is_decided_in_this_method": false}, "notes_on_the_results": {"notes": ["The basins leave out 3% of the cell, where the density is under 0.001 electrons per bohr³.", "The remaining notes are on the crystal's structure and ground state.", "The magnetic order is undecided, since the lowest states are too close to rank with confidence.", "The gap depends on the order: in r²SCAN+U and on the same k-points, another state, with opposed spins and no net moment, has a gap that is 0.15 eV wider."]}, "run_times": {"this_property": ["Our DFT code, r²SCAN+U single point with Bader charges (11 atoms, 432 k-points, spin-polarised): 52 s on 4 vCPUs (Intel Xeon)."]}}